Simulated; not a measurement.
{"formula": "PaNBr", "space_group": "R-3m", "property": "effective masses", "method": {"name": "r²SCAN+rVV10 without spin–orbit coupling or phonons, as the bare bands' conductivity masses, averaged over each edge's carriers at 300 K", "program": "The DFT code and BoltzTraP2 26.3.1"}, "notes": ["A carrier's mass is the harmonic mean over directions.", "The distance to the next band is the least at one k-point, among the states within 0.1 eV of the edge.", "In reality an actinide's 5f bands are much changed by spin–orbit coupling and by correlation, which are left out, so the figures for any edge that is made of them are only a rough guide.", "Coordinates of k are in the reciprocal axes of the conventional cell.", "The remaining notes are on the crystal's structure and ground state.", "Few compounds of Pa have been made, so a missing competing phase is likelier than usual.", "Where empty 5f levels set the gap, that in r²SCAN+rVV10 can be far narrower than a hybrid functional's, and we haven't tested it against measurement."], "caution": "Some of these results are doubtful; see the notes after them.", "values": {"electron_mass_mₑ": 9.4, "electron_masses_by_direction_mₑ": {"in the ab plane": 7.5, "along c": 18}, "electron_density_of_states_mass_mₑ": 18, "effective_density_of_conduction_states_at_300_K_per_cm3": 1.9e+21, "conduction_bottom_at": "zone-boundary point k = (0.5, 0, 0.5)", "distance_to_the_next_conduction_band_eV": 0.0, "hole_mass_mₑ": 4.4, "hole_masses_by_direction_mₑ": {"in the ab plane": 3.1, "along c": 24}, "hole_density_of_states_mass_mₑ": 20, "effective_density_of_valence_states_at_300_K_per_cm3": 2.2e+21, "valence_top_at": "near k = (0.23, 0.15, 0.67)", "distance_to_the_next_valence_band_eV": 2.76}, "structure": {"cell": {"a": 3.902, "c": 29.926}, "sites": [["Pa", "6c", 0, 0, 0.2121], ["N", "6c", 0, 0, 0.1383], ["Br", "6c", 0, 0, 0.3857]], "relaxed_in": "r²SCAN+rVV10", "starting_structure": "a calculated one from the Alexandria database"}, "ground_state": {"method": "r²SCAN+rVV10", "program": "dft", "energy_above_hull_meV_per_atom": 0, "magnetic_order": "none"}, "notes_on_the_results": {"notes": ["HSE06 puts the conduction bottom at zone-boundary point k = (0, 0, 1.5), so the electrons' masses may differ from these.", "The gap of these bands, 0.46 eV, is well under HSE06's with spin–orbit coupling, 0.77, so their edges may be other states than the real ones, or have other shapes."], "on_the_method": {"known_error": "We have no test on bands as narrow as its electrons' and holes', whose masses depend strongly on the functional, and whose real carriers often hop as small polarons."}}, "run_times": {"this_property": ["r²SCAN+rVV10 single point with band energies, 3 runs (6 atoms, 200 k-points): from 5 s (bands at 1 k-point) to 8 s (bands at 49 k-points) on 4 vCPUs, summing to 19 s.", "r²SCAN+rVV10 single point with band energies, 3 runs (6 atoms, 200 k-points): from 7 s (bands at 280 k-points) to 8 s (bands at 320 k-points) on 16 vCPUs (AMD EPYC), summing to 22 s.", "BoltzTraP2, band interpolation and Boltzmann transport (6 atoms, 7 bands, 307 irreducible k-points): 10 s on 4 vCPUs (Intel Xeon).", "Together these used 7.8 vCPU-minutes."]}}